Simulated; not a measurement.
{"formula": "WMo", "space_group": "P2_1/m", "property": "electric field gradients and quadrupole couplings", "method": {"name": "r²SCAN", "program": "dft", "known_error": "In our tests on 74 crystals, 83 quadrupole couplings of various elements lay typically 10% from the measured ones, and within 25% four times in five, though small ones can be far off."}, "notes": ["The gradients are for atoms at rest. Vzz is the tensor's principal value of largest size. A coupling is the size of eQVzz/h, for the isotope's tabulated quadrupole moment Q (Stone, IAEA, INDC(NDS)-0833, 2021).", "Spin–orbit coupling is left out, which can move the gradients at and beside W. In our tests it moved some heavy elements' by next to nothing, and Bi's in Bi₂Se₃ by over half.", "We haven't compared a gradient at W with measurement, so the known error doesn't cover it."], "caution": "Some of these results are doubtful; see the notes after them.", "values": {"sites": {"W": {"Vzz_1e21_V_per_m2": 2.06, "asymmetry": 0.68}, "Mo": {"Vzz_1e21_V_per_m2": -0.88, "asymmetry": 0.75, "Vzz_axis": "towards a neighbouring W", "isotope": "95Mo", "quadrupole_coupling_size_MHz": 0.467, "highest_NQR_line_MHz": 0.129}}}, "structure": {"cell": {"a": 2.737, "b": 4.468, "c": 5.242, "beta": 100.05}, "sites": [["W", "2e", 0.1273, 0.25, 0.375], ["Mo", "2e", 0.6233, 0.25, 0.8746]], "relaxed_in": "r²SCAN", "starting_structure": "a calculated one from the Alexandria database"}, "ground_state": {"method": "r²SCAN", "program": "dft", "energy_above_hull_meV_per_atom": 8, "magnetic_order": "none"}, "notes_on_the_results": {"notes": ["By Löwdin's projections, Mo's d orbitals hold 5.26 electrons, and dxy + dx²−y² − (dxz + dyz)/2 − dz² is −0.01, with z along the axis of Vzz. These counts move charge from anions to cations, so they compare only between sites with like neighbours, and to about 0.03 electron. A positive imbalance makes Vzz more positive, but uneven p orbitals, which aren't counted, often outweigh it.", "At W, a coarser mesh of k-points may change the gradient by up to a quarter, or by 0.04 × 10²¹ V/m² where it is small.", "The remaining notes are on the crystal's structure and ground state.", "The crystal lies 8 meV per atom above another structure of this formula, one from OQMD in space group Pm-3m."]}, "run_times": {"this_property": ["r²SCAN single point with electric field gradients, 2 runs (4 atoms): 11 s (5,940 k-points) and 26 s (16,320 k-points) on 16 vCPUs (AMD EPYC).", "r²SCAN single point (4 atoms, 3,420 k-points): 14 s on 16 vCPUs (AMD EPYC).", "Together these used 14 vCPU-minutes."]}}